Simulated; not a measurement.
{"formula": "BaTaV2O8", "space_group": "P1", "property": "magnetic ground state among collinear orders", "method": {"name": "r²SCAN+U (U = 1 eV on V)", "program": "dft", "known_error": "On oxides and halides with a U in our tests, it told rightly whether a magnet has a net moment or is an antiferromagnet in 158 of 184, missed measured ordered moments by 0.3 μB on average, and gave an order to 10 of 11 that really have none. Its competing phases and elements may have used any of our builds. Put on one zero, their energies agreed within 0.13 meV per atom in nine of ten, but about one magnetic run in fifty ended in another state."}, "notes": ["The moments are spins alone, and a site's is that within a sphere whose radius is about 0.4 of its atom's shortest bond.", "A label such as V1 counts that element's sites, in the structure's order.", "The values with spin–orbit coupling rest on a further run, with no atom moved and the spins started along c. All the others leave it out.", "A U can give moments to a compound with one d electron that really has none, as it does the metal SrVO₃, and VO₂, whose ions really pair.", "With a U, an order of the d orbitals can distort a crystal far more than it really does."], "caution": "Some of these results are doubtful; see the notes after them.", "values": {"magnetic_order": "antiferromagnetic", "kind_of_order_is_decided_in_this_method": false, "net_moment_μB_per_formula_unit": 0.0, "site_moments_μB": {"V1": [0.62, -0.62], "O4": [0.05, -0.05]}, "with_spin_orbit": {"sizes_of_spin_moments_μB": {"V": {"from": 0.01, "to": 0.62}}}, "without_it_on_the_same_k_points": {"sizes_of_spin_moments_μB": {"V": {"from": 0.01, "to": 0.62}}}, "list_of_orders_from_another_structure_or_filling": [{"order": "parallel spins", "energy_meV_per_magnetic_atom": 0}, {"order": "spins opposed in none of the V–V pairs at 4.81 Å, all at 4.86 Å and none at 5.58 Å", "energy_meV_per_magnetic_atom": 0.3}, {"order": "spins opposed in all of the V–V pairs at 4.81 Å, all at 4.86 Å and none at 5.58 Å", "energy_meV_per_magnetic_atom": 64}, {"order": "spins opposed in 2/3 of the V–V pairs at 4.81 Å, 1/3 at 4.86 Å and 2/3 at 5.58 Å", "energy_meV_per_magnetic_atom": 69}]}, "structure": {"cell": {"a": 5.544, "b": 5.61, "c": 7.212, "alpha": 89.59, "beta": 89.69, "gamma": 60.72}, "sites": [["Ba", "1a", 0, 0, 0], ["Ta", "1a", 0.9936, 0.9808, 0.4941], ["V", "1a", 0.3281, 0.3193, 0.2486], ["V", "1a", 0.6627, 0.6399, 0.7483], ["O", "1a", 0.1577, 0.1375, 0.3424], ["O", "1a", 0.1598, 0.6586, 0.3387], ["O", "1a", 0.3214, 0.8174, 0.6763], ["O", "1a", 0.3298, 0.278, 0.0215], ["O", "1a", 0.6605, 0.6214, 0.9756], ["O", "1a", 0.6774, 0.123, 0.3401], ["O", "1a", 0.8305, 0.303, 0.6701], ["O", "1a", 0.8384, 0.8119, 0.6832]], "relaxed_in": "r²SCAN+U (U = 1 eV on V)", "starting_structure": "a calculated one from the Alexandria database"}, "ground_state": {"method": "r²SCAN+U", "program": "dft", "energy_above_hull_meV_per_atom": 70}, "notes_on_the_results": {"notes": ["By their coarse meshes of k-points, the list's energies can be several meV off.", "The runs in the list of orders had another structure, spin state or filling of the orbitals than the ground state, so their energies don't measure the coupling of its spins.", "The crystal's relaxation began in space group P-3m1 with 12 atoms in the primitive cell, and didn't keep that symmetry.", "The magnetic order is undecided, since the orders that were compared may have ended in different structures or states. The values are for the one that ends lowest. Spins are opposed in all of the V1–V1 pairs at 5.54 Å and in all at 5.61 Å. The spins form alternating (110) layers, 4.8 Å apart.", "This is the lowest state found from 12 collinear starts. The list's distances and energies, per magnetic atom, are from rougher runs with fewer k-points, on the structure to which parallel spins first relaxed. The order that ends lowest has 2/3 at 5.58 Å opposed. With the two compared states relaxed and with the full k-points, this state lies 12.5 meV per magnetic atom below parallel spins. The list leaves out further states, from +69 up. The atoms that count as magnetic here are half of the V.", "This order ends lower than any in the list, after a relaxation that strains the crystal by up to 1.3% and shifts atoms by up to 0.20 Å.", "Parallel spins gain 84 meV per magnetic atom when they are relaxed from this order's own structure. The comparison of the orders is with that state, on a finer k-mesh than the other final runs', on whose own mesh it lies 12.5 meV per magnetic atom above this one.", "The electrons with a U may settle in several states, and this is the lowest that a search found in this cell. The orbitals with a U have less symmetry than the starting structure, and the atoms were free to follow."]}}